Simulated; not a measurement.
{"formula": "La2Ti3O9", "space_group": "C2/m", "property": "Bader charges", "method": {"name": "r²SCAN, with Bader's analysis of the density", "program": "our DFT code", "known_error": "In our tests on over 100 crystals, our DFT code's and VASP's mean charges of an element differed by 0.01 e in the median, and by about 0.3 e at most, in perchlorates, where our DFT code's match a calculation with all the electrons."}, "notes": ["Sites are numbered by element in the order of the structure's list, and are given only where an element's atoms differ by 0.05 e or more.", "A Bader charge is not an oxidation state: in a salt it's usually smaller, and in an alloy it also counts how the atoms share the space.", "Our own script averages the atoms' charges, and gives any maximum of the density on a bond between two like atoms of a non-metal or metalloid to those atoms.", "The remaining notes are on the crystal's structure and ground state.", "The gap in r²SCAN is typically 20 to 30% too narrow, by our tests."], "values": {"mean_charges_e": {"La": 2.18, "Ti": 2.35, "O": -1.27}, "charges_of_unlike_sites_e": {"O1": -1.25, "O2": -1.32, "O3": -1.18, "O4": -1.33, "O5": -1.29, "O6": -1.24, "O7": -1.28}, "mean_basin_volumes_Å3": {"La": 17.1, "Ti": 6.8, "O": 13.1}}, "structure": {"cell": {"a": 16.408, "b": 5.463, "c": 9.528, "beta": 125}, "sites": [["La", "2a", 0, 0, 0], ["La", "2d", 0, 0.5, 0.5], ["La", "4i", 0.1683, 0, 0.5017], ["Ti", "4i", 0.0907, 0, 0.76], ["Ti", "4i", 0.2477, 0, 0.2323], ["Ti", "4i", 0.4182, 0, 0.7553], ["O", "2b", 0, 0.5, 0], ["O", "2c", 0, 0, 0.5], ["O", "4i", 0.1543, 0, 0.9972], ["O", "4i", 0.3293, 0, 0.5001], ["O", "8j", 0.0083, 0.242, 0.2669], ["O", "8j", 0.1591, 0.2511, 0.7263], ["O", "8j", 0.1665, 0.2397, 0.2588]], "relaxed_in": "r²SCAN", "starting_structure": "a calculated one from the Materials Project"}, "ground_state": {"method": "r²SCAN", "program": "our DFT code", "energy_above_hull_meV_per_atom": 31, "magnetic_order": "none"}, "run_times": {"this_property": ["Our DFT code, r²SCAN single point with Bader charges (28 atoms, 135 k-points): 23 s on 16 vCPUs (AMD EPYC)."]}}